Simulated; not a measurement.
{"formula": "Ta3Ni20B6", "space_group": "Fm-3m", "property": "dilute substitutional solute", "of": {"solute": "Mg"}, "method": {"name": "r²SCAN supercell, relaxed in a fixed cell and corrected for its strain", "program": "dft", "known_error": "In pure non-magnetic metals, plain r²SCAN missed 22 measured heats of solution by 0.13 eV on average and up to 0.5, 32 changes of volume by 0.6 Å³ and up to 3.8, with transition metals' the worst, and 18 bindings with a vacancy by 0.07 eV and up to 0.2, and all three heats at saturation were 0.3 to 0.7 eV too high; no compound was checked."}, "notes": ["One atom of Mg took the place of one of Ta or Ni or B in a supercell of 116 atoms that repeats every 10.5 Å, and the atoms were relaxed in the fixed cell. Each of five unlike sites was calculated.", "An element's sites are numbered in the order in which the structure lists them.", "The values leave out spin–orbit coupling."], "values": {"replaces": "Ta", "site": ["Ta", "8c", 0.25, 0.25, 0.25], "heat_of_solution_from_its_element_eV": -0.77, "chemical_potential_of_the_replaced_atom_for_that_heat_from_its_element_eV": -1.67, "heat_of_solution_at_saturation_eV": 0.03, "change_of_volume_Å3_per_solute_atom": 0.2}, "structure": {"cell": {"a": 10.493}, "sites": [["Ta", "4a", 0, 0, 0], ["Ta", "8c", 0.25, 0.25, 0.25], ["Ni", "32f", 0.3842, 0.3842, 0.3842], ["Ni", "48h", 0, 0.1717, 0.1717], ["B", "24e", 0.2673, 0, 0]], "relaxed_in": "r²SCAN", "starting_structure": "a calculated one from the Materials Project"}, "ground_state": {"method": "r²SCAN", "program": "dft", "energy_above_hull_meV_per_atom": 0, "magnetic_order": "none"}, "notes_on_the_results": {"notes": ["Its heat of solution on Ta2 is −0.77 eV, counted from hcp Mg (space group P6_3/mmc), so dissolving it gives off heat. That is for the growth of the host that favours the solute most, with a chemical potential, counted from the element at 0 K, of −1.67 eV for Ta, in equilibrium with solid Ta₂Ni₂₁B₆ from the Materials Project and solid Ni₃B from the Materials Project. The heat would be −0.69 eV on Ta1, 0.92 eV on Ni2, 1.23 eV on Ni1 and 2.50 eV on B, in the growth that favours each. So those differences needn't be site preferences. The Mg prefers the site of Ta2 to that of Ni2 by 1.77 eV where the host is grown poorest in Ta, the site of Ta2 to that of Ni2 by 1.50 eV where it is poorest in Ni, and the site of Ta2 to that of Ni2 by 1.56 eV where it is poorest in B. At saturation the heat on Ta2 is 0.03 eV, with chemical potentials, counted from the elements at 0 K, of −0.50 eV for Mg and −1.37 eV for Ta, in equilibrium with solid Mg₃Ni₂₀B₆ from the Materials Project. With little or no cost even then, it may dissolve far beyond the dilute limit, or form a compound that isn't listed.", "With the Mg on Ta2, relaxing moves the nearest atoms: 16 Ni by 0.03 Å outwards. The Mg stays on the site, and as nearest neighbours has 16 Ni at 2.47 to 2.90 Å. By the cell's stress and the host's bulk modulus, each atom of Mg would hardly change the crystal's volume, by 0.2 Å³. This state has no moments, and no run started with one on the solute.", "On Ta1 the Mg would change the volume by −1.8 Å³, and has 12 Ni at 2.55 Å and 6 B at 2.80 Å. On Ni2 it would change the volume by +5.2 Å³, and has 2 B at 2.25 Å and 9 Ni at 2.29 to 2.59 Å. On Ni1 it would change the volume by +5.9 Å³, and has 3 B at 2.28 Å, 9 Ni at 2.45 to 2.62 Å and 1 Ta at 2.69 Å. On B it would change the volume by +12.6 Å³, and has 8 Ni at 2.28 Å.", "No site between the atoms was calculated. Each cell was relaxed again after the Mg had been pushed 0.3 Å off its place, so that no symmetry could hold it. That gained no more than 0.02 eV. A lower form may still have been missed. Zero-point motion and the entropy of vibrations are left out."]}, "run_times": {"this_property": ["Choice of a supercell, 2 runs: 1 s each on 16 vCPUs (AMD EPYC).", "r²SCAN single point, 13 runs: from 10 s (29 atoms, 8×8×8 k-mesh) to 6.4 min (116 atoms, 3×3×3 k-mesh, spin-polarised) on 16 vCPUs, summing to 37 min.", "r²SCAN relaxation in a fixed cell, 15 runs (116 atoms, 3×3×3 k-mesh): from 41 s (4 steps) to 5.7 min (5 steps) on 16 vCPUs, summing to 42 min.", "Together these used 21 vCPU-hours.", "Its runs, timed or not, include those on the perfect crystal, but not any shared ones behind its elements' energies and its competing phases."]}}